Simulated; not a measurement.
{"formula": "HfNbFe2", "space_group": "P4/mmm", "property": "Bader charges", "method": {"name": "r²SCAN, with Bader's analysis of the density", "program": "our DFT code", "known_error": "In our tests on over 100 crystals, our DFT code's and VASP's mean charges of an element differed by 0.01 e in the median, and by about 0.3 e at most, in perchlorates, where our DFT code's match a calculation with all the electrons."}, "notes": ["A Bader charge is not an oxidation state: in a salt it's usually smaller, and in an alloy it also counts how the atoms share the space.", "Our own script averages the atoms' charges, and gives any maximum of the density on a bond between two like atoms of a non-metal or metalloid to those atoms.", "Electrons between the atoms, as in an electride, count as an atom's unless the density has a maximum there.", "The values leave out spin–orbit coupling.", "The remaining notes are on the crystal's structure and ground state.", "r²SCAN puts the magnetic metals Cr, Fe and Co too low in energy beside many of their compounds, so one that has been made can seem unstable, most of all where that element is among its competing phases.", "r²SCAN can give a metal moments that are too large, or that the real one lacks, and can choose the wrong order."], "caution": "The crystal's structure or ground state is in some doubt; see the notes after the results.", "values": {"mean_charges_e": {"Hf": 1.23, "Nb": 0.78, "Fe": -1.0}, "mean_basin_volumes_Å3": {"Hf": 14.1, "Nb": 14.6, "Fe": 15.7}}, "structure": {"cell": {"a": 3.09, "c": 6.297}, "sites": [["Hf", "1a", 0, 0, 0], ["Nb", "1b", 0, 0, 0.5], ["Fe", "2h", 0.5, 0.5, 0.2629]], "relaxed_in": "r²SCAN", "starting_structure": "a calculated one from the Alexandria database"}, "ground_state": {"method": "r²SCAN", "program": "our DFT code", "energy_above_hull_meV_per_atom": 156, "magnetic_order": "antiferromagnetic"}, "notes_on_the_results": {"notes": ["The remaining notes are on the crystal's structure and ground state.", "In its magnetic order, a distortion strains the crystal by up to 1.2%, which is averaged out in the structure that is given."]}, "run_times": {"this_property": ["Our DFT code, r²SCAN single point with Bader charges (8 atoms, 1,792 k-points, spin-polarised): 1.9 min on 16 vCPUs (Intel Xeon)."]}}